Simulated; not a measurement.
{"formula": "GaAlAs2", "space_group": "R3m", "property": "point defect", "of": {"defect": "Al vacancy"}, "method": {"name": "HSE06 supercell at one k-point, with the atoms held where r²SCAN left them after a search in PBEsol, and corrected for its size", "program": "VASP 6.6.1, with our DFT code for the band gap and the permittivities, and pydefect 0.10.1 for the correction", "known_error": "This sort of defect wasn't checked systematically, but donors' levels deeper than 0.1 eV were 0.3 eV from measured ones on average, and anion vacancies' 0.5 eV."}, "notes": ["Charges from +1 to −3 were calculated, in a supercell of 48 atoms whose images lie 10.6 Å apart. There, at one mean-value k-point, away from Γ, VASP relaxed 25 defect structures with PBEsol, and then, with r²SCAN, the best at each charge that the defect held. A relaxation stops, often at its first step in the second functional, once it is predicted to gain under 4 meV more in the first or 8 meV in the second, and that gain is counted. One that runs out of steps may have up to 50 meV left. The size correction (after Kumagai and Oba) uses a static permittivity of 11.7 to 11.8 by axis.", "At a charge of −1 or above, the vacancy's holes can bond the anions around it in many ways. So further starting structures brought those anions together, or moved one towards the empty site. The most promising new structures, if any, were also relaxed in r²SCAN, and count where it finds them clearly lower. A still lower one isn't ruled out.", "The remaining notes are on the crystal's structure and ground state.", "The gap in r²SCAN is typically 20 to 30% too narrow, by our tests."], "caution": "Some of these results are doubtful; see the notes after them.", "structure": {"cell": {"a": 4.012, "c": 19.652}, "sites": [["Ga", "3a", 0, 0, 0], ["Al", "3a", 0, 0, 0.4995], ["As", "3a", 0, 0, 0.125], ["As", "3a", 0, 0, 0.6247]], "relaxed_in": "r²SCAN", "starting_structure": "a calculated one from the Materials Project"}, "values": {"host_band_gap_eV": 1.72, "stable_charges": [1, -1, -2, -3], "further_charges_may_be_stable": true, "transition_levels": [{"charges": "+1/-1", "above_valence_band_eV": 0.59, "below_conduction_band_eV": 1.12}, {"charges": "-1/-2", "above_valence_band_eV": 0.89, "below_conduction_band_eV": 0.82}, {"charges": "-2/-3", "above_valence_band_eV": 1.13, "below_conduction_band_eV": 0.58}]}, "ground_state": {"method": "r²SCAN", "program": "our DFT code", "energy_above_hull_meV_per_atom": 3, "magnetic_order": "none"}, "notes_on_the_results": {"notes": ["VASP then ran HSE06 on five of the defect's structures and on the perfect cell, with the atoms held. Those are the states that were stable in r²SCAN or might become so, and the hybrid hasn't tested any other charge. The valence-band top is the perfect cell's highest level, moved by r²SCAN's step from its k-point to the true top, and the gap of 1.7 eV is HSE06's by our DFT code.", "A hybrid can put a charge's structures and spins in another order than r²SCAN does, and tends to favour bonds between anions. So any other one that r²SCAN had relaxed was to be repeated too, if by r²SCAN's differences of energy it would come within 0.2 eV of being stable in HSE06, or within 0.8 eV where it has more such bonds than r²SCAN's choice. That added one run, at a charge of −1, but that changes none of the stable states.", "As the Fermi level rises through the gap, the defect's charge goes from +1 to −1, then −2, then −3. (+1/−1) lies 0.59 eV above the valence-band top and 1.12 eV below the conduction-band bottom. It takes more than one electron at once (negative U), and there the charge 0 lies 0.50 eV higher. (−1/−2) lies 0.89 eV above the valence-band top and 0.82 eV below the conduction-band bottom. (−2/−3) lies 1.13 eV above the valence-band top and 0.58 eV below the conduction-band bottom.", "Counting from the valence-band top, the study from r²SCAN's energies, in the same gap, has (+1/−1) at 0.52 eV; (−1/−2) at 0.86 eV; (−2/−3) at 0.95 eV.", "At a charge of −3, its 4 nearest As (at first 2.45 Å away) move about 0.25 Å inwards. At a charge of −2, with one unpaired electron and 46% of the atoms' spin on two As, its 4 nearest As (at first 2.45 Å away) move about 0.25 Å inwards. At a charge of −1, with two unpaired electrons and 49% of the atoms' spin on two As, its 4 nearest As (at first 2.45 Å away) move by 0.1 to 0.3 Å inwards. At a charge of +1, one As atom nearby moves 2.3 Å, into the empty site, and then has 3 As at 2.51 Å.", "At a charge of −1 a carrier has a wide orbital, which in so small a cell gains up to 0.12 eV too much by exchange with itself, so it may be bound that much less.", "No charge more positive than +1 was calculated, though one was stable low in the gap for most such vacancies that we took further, so a level may be missing. Each charge's spin was chosen at a k-point that splits degenerate levels, and in PBEsol unless another came close there, so a higher one may be the true one. At a charge of +1 it has in effect become As on Al's site beside a vacancy of As. No barrier to that change was calculated, so a plain vacancy may persist, with other levels. Only the nearest neighbours are listed, so longer bonds may be left out.", "The charge −2 is stable by only 0.12 eV, which is within this method's error, so it may not be stable at all."]}, "run_times": {"this_property": ["Our DFT code, r²SCAN single point (4 atoms, 108 k-points): 4 s on 4 vCPUs (AMD EPYC).", "Our DFT code, HSE06 single point with band energies (4 atoms, 196 k-points, bands at 1 k-point): 27 s on 16 vCPUs (AMD EPYC).", "Our DFT code, r²SCAN single point with band energies (4 atoms, 196 k-points, bands at 4 k-points): 8 s on 4 vCPUs (AMD EPYC).", "Our DFT code, r²SCAN DFPT Γ-point phonons, permittivity and Born charges with their ground state (4 atoms, 256 k-points, 864-point k-mesh for the density and further k-points of its own for the field's response): 47 s on 4 vCPUs (AMD EPYC 9R45).", "pydefect, finite-size charge corrections, 32 runs: 2 to 4 s each on 4 vCPUs, summing to 74 s.", "Its runs, timed or not, include those on the perfect crystal, and the semilocal search for the defect's structures."]}}